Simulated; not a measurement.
{"title": "On α-AlF₃(01-12) with one added AlF₃ unit, one Al atom takes 2 H in exchange for the surface's halide", "sort": "ligand exchange", "process": "A model of a step in thermal atomic layer etching. Materials and reagents are varied systematically, so this pair needn't be a known or workable etch.", "surface": "α-AlF₃(01-12) with one added AlF₃ unit. The reacting atom is the added Al. It starts with 5 F as neighbours, of which 1 F is terminal.", "notation": "Each energy is that of its equation's right side less the left, so it's negative where energy is released. What isn't in square brackets is a gas.", "series": [{"series": "On fluorides and fluorinated surfaces, a metal atom takes 2 H in exchange for the surface's halide", "what_changes": "the surface", "here": "α-AlF₃(01-12) with one added AlF₃ unit"}, {"series": "On surfaces of AlF₃, a metal atom takes 2 H in exchange for the surface's halide", "what_changes": "the face or the site", "here": "α-AlF₃(01-12) with one added AlF₃ unit"}, {"series": "On α-AlF₃(01-12) with one added AlF₃ unit, one Al atom takes 2 of an anionic ligand in exchange for the surface's halide", "what_changes": "the ligand", "here": "H"}, {"series": "On α-AlF₃(01-12) with one added AlF₃ unit, one Al atom takes one H after another", "what_changes": "their number", "here": 2}], "method": {"slab": "The slab was cut from the crystal, at r²SCAN+rVV10's lattice, as a stoichiometric and nonpolar one whose ending the learned potential PET-MAD chose. Both its sides were relaxed in r²SCAN+rVV10 before its lowest atoms were held. One formula unit was then put on top, in the lowest place that the potential found, as a model of a rough surface. For this record DFT relaxed all but the 56 held atoms of the slab's 196 (Al₄₉F₁₄₇), in a periodic cell of 13.87 by 13.87 Å at 88° (1.92 nm²) that is 32.5 Å high.", "dft": "Plane-wave PAW DFT in our DFT code, with a cutoff of 570 eV (around which the plane waves fade out), the Γ point alone, Gaussian smearing of 0.02 eV and a dipole correction. Each gas is one molecule in a box, at the same cutoff. Structures were converged on r²SCAN+rVV10's own forces, to 0.03 eV/Å unless a doubt says otherwise, by our optimiser, in which a learned potential only chooses the next point. Each energy is then a single point with a search for lower electronic states, magnetic ones included. The values in HSE06-D3(BJ), rev-vdW-DF2, RPBE and ωB97M-V are such single points on r²SCAN+rVV10's structures, and not those methods' own minima or saddles. RPBE has no dispersion term, so can put a state that dispersion binds, as it does a large adsorbed molecule, far too high.", "search": "Each changed surface was searched with the potential PET-MAD-S 1.6, learned from r²SCAN without spin, with D3(BJ) added, in 144 to 480 relaxations from random starts, short hot dynamics, ligands placed anew and hops of anions. Only forms in which every ligand is whole and bonded to the reacting atom, and no other metal atom has moved by over 1.6 Å, were counted. Those counts include a deeper search, from new starts and with more moves of anions, for the surface with 2 H on its Al atom and 2 F fewer and the surface without its Al atom and 3 F. The vacancy was also searched without the limit on moves, which gained 0.1 eV at most. Molecules' shapes and spins were searched with the learned potential OrbMol-v2. DFT relaxed the lowest one or few of each, and its own lowest is given. A lower form may exist.", "crystal": "The bulk crystal is AlF₃ in the space group R-3c, relaxed in r²SCAN+rVV10, with a 5×5×5 mesh of k-points."}, "known_errors": ["This sort missed our check against the temperatures at which chlorosilanes and TiCl₄ begin to etch fluoride powders, which tests only an order. Over 17 cases, the energy of an atom's whole removal from one flat face in r²SCAN+rVV10 put 28 of 38 like pairs (74%) in the measured order, where the mark was 75% and chance gives 50%. Those cases rest on seven slabs, and no other ligand or sort of surface was tested.", "A search with twice the effort and another seed led DFT to a form of one of the changed surfaces over 0.1 eV lower in 11 of 46 repeated cases (by up to 1.33 eV). Those repeats were made without any deeper search. On halides, slabs with 1.5 to 2.1 times the atoms changed 12 cases' energies by 0.076 eV on average (2.1% of their mean size), and by at most 0.22. VASP, on the same structures and where it found the same total moments, changed 26 cases' energies by 0.035 eV on average (1.3% of their mean size), and by at most 0.18. A finer k-mesh changed 24 cases' energies by 0.007 eV on average (0.2% of their mean size), and by at most 0.08.", "With two or more ligands on the atom, one search alone can miss a far lower form. ", "Molecules and crystals passed our check of the changes between like cases, against measured or tabulated enthalpies, which include the vibrations that these energies lack. r²SCAN+rVV10's mean errors, with their shares of the enthalpies' mean size, were 0.17 eV (5%) for 19 sublimations of halides, 0.10 eV (9%) for 13 gaseous dimers and adducts, 0.31 eV (33%) for 9 gas reactions that each exchange two to four F for Cl (half of it from InF₃ alone) and 0.33 eV (35%) for 4 reactions that form gaseous acetylacetonates. In the first two groups its values mostly lie above the enthalpies. On r²SCAN+rVV10's structures the four shares were 4, 8, 50 and 52% in HSE06-D3(BJ); 11, 10, 39 and 46% in rev-vdW-DF2; 43, 42, 41 and 53% in RPBE; 4, 5, 35 and 24% in ωB97M-V.", "Energies are electronic ones, extrapolated to no smearing, with no zero-point, thermal or entropy terms and no spin–orbit coupling. They hold for this slab and coverage, and the slab's size wasn't varied for this case.", "These are differences between minima. No barrier was calculated, nor any decomposition of the ligands, and each gas is the one written molecule, though some would condense or form larger ones."], "values": [{"quantity": "energy to take up the last ligand from its acid", "definition": "[the surface with 1 H on its Al atom and 1 F fewer] + H₂ → [the surface with 2 H on its Al atom and 2 F fewer] + HF", "eV": {"r²SCAN+rVV10": 2.33, "HSE06-D3(BJ)": 2.07, "rev-vdW-DF2": 2.13, "RPBE": 1.87, "ωB97M-V": 2.24}, "agreement": "The 4 methods with dispersion agree on the sign, and span 0.26 eV, or 11% of r²SCAN+rVV10's value. RPBE, without dispersion, has the same sign as r²SCAN+rVV10."}, {"quantity": "energy for the atom to leave with its ligands", "definition": "[the surface with 2 H on its Al atom and 2 F fewer] → [the surface without its Al atom and 3 F] + AlH₂F", "eV": {"r²SCAN+rVV10": 2.89, "HSE06-D3(BJ)": 2.68, "rev-vdW-DF2": 2.4, "RPBE": 1.55, "ωB97M-V": 2.71}, "agreement": "The 4 methods with dispersion agree on the sign, and span 0.49 eV, or 17% of r²SCAN+rVV10's value. RPBE, without dispersion, has the same sign as r²SCAN+rVV10."}, {"quantity": "energy for the atom to leave as its plain halide", "definition": "[the starting surface] → [the surface without its Al atom and 3 F] + AlF₃", "eV": {"r²SCAN+rVV10": 3.51, "HSE06-D3(BJ)": 3.19, "rev-vdW-DF2": 2.85, "RPBE": 1.82, "ωB97M-V": 3.32}, "agreement": "The 4 methods with dispersion agree on the sign, and span 0.66 eV, or 19% of r²SCAN+rVV10's value. RPBE, without dispersion, has the same sign as r²SCAN+rVV10."}, {"quantity": "energy of the whole removal from this site", "definition": "[the starting surface] + 2 H₂ → [the surface without its Al atom and 3 F] + AlH₂F + 2 HF", "eV": {"r²SCAN+rVV10": 6.98, "HSE06-D3(BJ)": 6.3, "rev-vdW-DF2": 6.14, "RPBE": 4.9, "ωB97M-V": 6.58}, "agreement": "The 4 methods with dispersion agree on the sign, and span 0.84 eV, or 12% of r²SCAN+rVV10's value. RPBE, without dispersion, has the same sign as r²SCAN+rVV10."}, {"quantity": "energy of the whole removal from the bulk crystal", "definition": "[one Al atom's share of the bulk crystal] + 2 H₂ → AlH₂F + 2 HF", "eV": {"r²SCAN+rVV10": 6.9, "HSE06-D3(BJ)": 6.25, "rev-vdW-DF2": 6.12, "RPBE": 4.9, "ωB97M-V": 6.51}, "agreement": "The 4 methods with dispersion agree on the sign, and span 0.78 eV, or 11% of r²SCAN+rVV10's value. RPBE, without dispersion, has the same sign as r²SCAN+rVV10."}, {"quantity": "dimerisation energy of the product", "definition": "2 AlH₂F → (AlH₂F)₂", "eV": {"r²SCAN+rVV10": -2.07, "HSE06-D3(BJ)": -1.93, "rev-vdW-DF2": -1.78, "RPBE": -1.5, "ωB97M-V": -1.95}, "agreement": "The 4 methods with dispersion agree on the sign, and span 0.29 eV, or 14% of r²SCAN+rVV10's value. RPBE, without dispersion, has the same sign as r²SCAN+rVV10."}, {"quantity": "energy to take up the last ligand from another reagent", "definition": "[the surface with 1 H on its Al atom and 1 F fewer] + SiH₄ → [the surface with 2 H on its Al atom and 2 F fewer] + SiH₃F", "eV": {"r²SCAN+rVV10": 1.18, "HSE06-D3(BJ)": 1.07, "rev-vdW-DF2": 1.03, "RPBE": 0.9, "ωB97M-V": 1.14}, "agreement": "The 4 methods with dispersion agree on the sign, and span 0.15 eV, or 13% of r²SCAN+rVV10's value. RPBE, without dispersion, has the same sign as r²SCAN+rVV10."}, {"quantity": "energy of the whole removal from this site by that reagent", "definition": "[the starting surface] + 2 SiH₄ → [the surface without its Al atom and 3 F] + AlH₂F + 2 SiH₃F", "eV": {"r²SCAN+rVV10": 4.67, "HSE06-D3(BJ)": 4.3, "rev-vdW-DF2": 3.94, "RPBE": 2.96, "ωB97M-V": 4.37}, "agreement": "The 4 methods with dispersion agree on the sign, and span 0.73 eV, or 16% of r²SCAN+rVV10's value. RPBE, without dispersion, has the same sign as r²SCAN+rVV10."}], "notes": ["In the search for the surface with 2 H on its Al atom and 2 F fewer, the learned potential met a form 0.21 eV below its own lowest, in which a ligand was no longer bonded to the reacting atom, and which DFT didn't calculate. That form was passed over, so the state may be metastable."], "states": {"about": "All of these are r²SCAN+rVV10's, unless a key names another method. An atom's number is its place in the cell, and a bonded neighbour is any atom within about 1.3 times the sum of the covalent radii. A slab's gap and edges are those of the whole thin slab at its k-points, surface states and underside included, so they aren't the material's own. Where a molecule has no bound empty level, its LUMO is a state of its box. The dipole is the whole cell's, and is positive where its positive end is on top. Numbers differ from state to state. Positions are those of the reacting atom, its ligands and their bonded neighbours, or of the atoms around a vacancy, with the vacuum along +z.", "each": [{"state": "the starting surface", "formula": "Al₄₉F₁₄₇", "bonded_neighbours_Å": {"Al193": "F195 1.63, F181 1.83, F196 1.84, F194 1.84, F183 1.85"}, "bonds_that_tie_it_to_the_surface_Å": {"Al193": [1.83, 1.84, 1.84, 1.85]}, "bader_charges_e": {"Al193": 2.64}, "gap_eV": {"r²SCAN+rVV10": 6.67, "HSE06-D3(BJ)": 8.11}, "band_edges_from_the_vacuum_eV": {"r²SCAN+rVV10": {"highest_filled": -9.94, "lowest_empty": -3.27}, "HSE06-D3(BJ)": {"highest_filled": -11.13, "lowest_empty": -3.02}}, "dipole_e_Å": 0.18, "positions_Å": "F181 3.50 0.83 16.38; F183 1.04 3.36 16.57; Al193 2.30 2.06 16.99; F194 1.07 0.82 16.41; F195 2.34 2.02 18.61; F196 3.59 3.25 16.41"}, {"state": "the surface with 1 H on its Al atom and 1 F fewer", "formula": "Al₄₉HF₁₄₆", "bonded_neighbours_Å": {"Al192": "H196 1.55, F180 1.85, F194 1.87, F193 1.87, F182 1.88"}, "bonds_that_tie_it_to_the_surface_Å": {"Al192": [1.85, 1.87, 1.87, 1.88]}, "ligands'_bonds_to_metal_atoms_Å": ["H: H196–Al192 1.55"], "rise_from_its_starting_place_Å": 0.06, "bader_charges_e": {"Al192": 2.54, "H196": -0.72}, "gap_eV": {"r²SCAN+rVV10": 6.08, "HSE06-D3(BJ)": 7.02}, "dipole_e_Å": 0.45}, {"state": "the surface with 2 H on its Al atom and 2 F fewer", "formula": "Al₄₉H₂F₁₄₅", "other_starts_relaxed_by_dft_lie_higher_by_eV": [0.06], "bonded_neighbours_Å": {"Al192": "H196 1.55, H195 1.78, F194 1.86, F193 1.86, F182 1.88"}, "bonds_that_tie_it_to_the_surface_Å": {"Al192": [1.86, 1.86, 1.88]}, "ligands'_bonds_to_metal_atoms_Å": ["H: H195–Al35 1.67, H195–Al192 1.78", "H: H196–Al192 1.55"], "rise_from_its_starting_place_Å": -0.01, "bader_charges_e": {"Al192": 2.5, "H195": -0.78, "H196": -0.72, "sum over the ligands": -1.49}, "gap_eV": {"r²SCAN+rVV10": 5.96, "HSE06-D3(BJ)": 6.87}, "band_edges_from_the_vacuum_eV": {"r²SCAN+rVV10": {"highest_filled": -8.93, "lowest_empty": -2.97}, "HSE06-D3(BJ)": {"highest_filled": -9.58, "lowest_empty": -2.71}}, "dipole_e_Å": 0.49, "positions_Å": "Al35 3.90 0.36 14.73; F182 1.08 3.34 16.57; Al192 2.35 2.02 16.98; F193 1.11 0.76 16.38; F194 3.64 3.22 16.39; H195 3.49 0.85 16.27; H196 2.44 1.91 18.52"}, {"state": "H₂", "formula": "H₂", "bonded_neighbours_Å": {"H1": "H2 0.74"}, "bader_charges_e": {"H1": 0.0, "H2": 0.0}}, {"state": "HF", "formula": "HF", "bonded_neighbours_Å": {"H1": "F2 0.92"}, "bader_charges_e": {"H1": 0.72, "F2": -0.72}}, {"state": "the surface without its Al atom and 3 F", "formula": "Al₄₈F₁₄₄", "bonded_neighbours_Å": {"F180": "Al35 1.66", "F192": "Al45 1.66", "Al45": "F192 1.66, F173 1.84, F169 1.84, F182 1.85, F174 1.86, F168 1.90", "Al34": "F150 1.73, F173 1.76, F149 1.76, F148 1.76, F152 1.76", "Al47": "F146 1.73, F65 1.75, F169 1.76, F145 1.76, F175 1.76", "F182": "Al16 1.76, Al45 1.85", "Al16": "F101 1.73, F102 1.75, F100 1.76, F182 1.76, F103 1.76"}, "gap_eV": {"r²SCAN+rVV10": 6.76, "HSE06-D3(BJ)": 8.2}, "dipole_e_Å": 0.0, "positions_Å": "Al16 -2.95 3.88 14.53; Al34 3.98 3.88 14.53; Al45 0.55 3.86 14.92; Al47 0.38 0.41 14.53; F180 3.59 0.81 16.50; F182 -1.21 4.09 14.41; F192 0.24 4.27 16.49"}, {"state": "AlH₂F", "formula": "AlH₂F", "bonded_neighbours_Å": {"Al1": "H3 1.57, H2 1.57, F4 1.65"}, "bader_charges_e": {"Al1": 2.37, "H2": -0.74, "H3": -0.74, "F4": -0.89}, "homo_lumo_gap_eV": {"r²SCAN+rVV10": 6.01, "HSE06-D3(BJ)": 6.61}, "positions_Å": "Al1 7.66 8.07 7.95; H2 9.21 8.25 8.05; H3 6.85 7.65 6.67; F4 6.78 8.35 9.32"}, {"state": "AlF₃", "formula": "AlF₃", "bonded_neighbours_Å": {"Al1": "F4 1.63, F3 1.63, F2 1.63"}, "bader_charges_e": {"Al1": 2.6, "F4": -0.87}}, {"state": "(AlH₂F)₂", "formula": "Al₂H₄F₂", "bonded_neighbours_Å": {"Al1": "H3 1.57, H2 1.57, F4 1.82, F8 1.82", "Al5": "H6 1.57, H7 1.57, F8 1.82, F4 1.82"}, "bader_charges_e": {"Al1": 2.41, "Al5": 2.41, "H7": -0.75, "F8": -0.92}}, {"state": "SiH₄", "formula": "SiH₄", "bonded_neighbours_Å": {"Si1": "H2 1.48, H4 1.48, H3 1.48, H5 1.48"}, "bader_charges_e": {"Si1": 2.77, "H5": -0.69}}, {"state": "SiH₃F", "formula": "SiH₃F", "bonded_neighbours_Å": {"Si1": "H3 1.48, H2 1.48, H4 1.48, F5 1.60"}, "bader_charges_e": {"Si1": 2.96, "H4": -0.7, "F5": -0.87}}]}, "run_times": ["r²SCAN+rVV10 relaxation in our DFT code, with the learned potential PET-MAD choosing the steps, 6 runs (192 to 196 atoms): 95 to 291 s each on 16 vCPUs (AMD EPYC, Intel Xeon).", "r²SCAN+rVV10 single point in our DFT code, with a search for lower electronic states, 6 runs (192 to 196 atoms): 101 to 205 s each on 16 vCPUs (AMD EPYC, Intel Xeon).", "search for low forms with the learned potential PET-MAD and D3(BJ), 7 runs (192 to 196 atoms): 2,082 to 7,269 s each on 16 vCPUs (AMD EPYC, Intel Xeon).", "search for low forms with the learned potential PET-MAD and D3(BJ) (196 atoms): 4,768 s on 32 vCPUs (AMD EPYC).", "rev-vdW-DF2 single point in our DFT code, with a search for lower electronic states, 5 runs (192 to 196 atoms): 64 to 82 s each on 16 vCPUs (AMD EPYC).", "RPBE single point in our DFT code, with a search for lower electronic states, 5 runs (192 to 196 atoms): 46 to 93 s each on 16 vCPUs (AMD EPYC, Intel Xeon).", "HSE06-D3(BJ) single point in our DFT code, with a search for lower electronic states, 2 runs (196 atoms): 17 to 19 s each on one H200.", "ωB97M-V single point in our DFT code, with a search for lower electronic states, 2 runs (196 atoms): 49 to 52 s each on one H200.", "HSE06-D3(BJ) single point in our DFT code, with a search for lower electronic states, 3 runs (192 to 196 atoms): 418 to 607 s each on 16 vCPUs (AMD EPYC, Intel Xeon).", "a run of our DFT code that needed more memory (196 atoms): 484 s on 16 vCPUs (AMD EPYC).", "ωB97M-V single point in our DFT code, with a search for lower electronic states (196 atoms): 1,602 s on 32 vCPUs (AMD EPYC 9755).", "search for a molecule's low forms with the learned potential OrbMol-v2, 7 runs (2 to 7 atoms): 13 to 26 s each on 8 vCPUs (AMD EPYC).", "r²SCAN+rVV10 relaxation of a molecule in our DFT code, with the learned potential OrbMol-v2 choosing the steps, 7 runs (2 to 8 atoms): 10 to 37 s each on 16 vCPUs (AMD EPYC, Intel Xeon).", "r²SCAN+rVV10 single point of a molecule in our DFT code, with a search for lower electronic states, 7 runs (2 to 8 atoms): 29 to 121 s each on 8 vCPUs (AMD EPYC, Intel Xeon).", "rev-vdW-DF2 single point of a molecule in our DFT code, with a search for lower electronic states, 7 runs (2 to 8 atoms): 16 to 53 s each on 8 vCPUs (AMD EPYC, Intel Xeon).", "RPBE single point of a molecule in our DFT code, with a search for lower electronic states, 7 runs (2 to 8 atoms): 8 to 23 s each on 8 vCPUs (AMD EPYC, Intel Xeon).", "HSE06-D3(BJ) single point of a molecule in our DFT code, with a search for lower electronic states, 7 runs (2 to 8 atoms): 19 to 56 s each on 8 vCPUs (AMD EPYC, Intel Xeon).", "ωB97M-V single point of a molecule in our DFT code, with a search for lower electronic states, 6 runs (2 to 5 atoms): 63 to 215 s each on 8 vCPUs (AMD EPYC, Intel Xeon).", "ωB97M-V single point in our DFT code, with a search for lower electronic states, 2 runs (192 atoms): 1,727 to 2,219 s each on 16 vCPUs (AMD EPYC).", "a run of our DFT code that needed more memory (8 atoms): 118 s on 8 vCPUs (Intel Xeon).", "ωB97M-V single point of a molecule in our DFT code, with a search for lower electronic states (8 atoms): 86 s on 16 vCPUs (AMD EPYC).", "r²SCAN+rVV10 single point of the bulk crystal in our DFT code, with a search for lower electronic states (8 atoms): 4 s on 16 vCPUs (AMD EPYC).", "rev-vdW-DF2 single point of the bulk crystal in our DFT code, with a search for lower electronic states (8 atoms): 4 s on 16 vCPUs (AMD EPYC).", "RPBE single point of the bulk crystal in our DFT code, with a search for lower electronic states (8 atoms): 3 s on 16 vCPUs (AMD EPYC).", "HSE06-D3(BJ) single point of the bulk crystal in our DFT code, with a search for lower electronic states (8 atoms): 42 s on 16 vCPUs (AMD EPYC).", "ωB97M-V single point of the bulk crystal in our DFT code, with a search for lower electronic states (8 atoms): 23 s on one H200."]}